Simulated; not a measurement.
{"formula": "LaYAgAl", "space_group": "P4mm", "property": "relaxed structure and formation energy", "method": {"name": "r²SCAN", "program": "dft", "known_error": "On alloys and other crystals with few anions or none in our tests, it missed measured formation enthalpies by 0.05 eV per atom and volumes by 1.5% on average. Its competing phases and elements may have used any of our builds. Put on one zero, their energies agreed within 0.13 meV per atom in nine of ten, but about one magnetic run in fifty ended in another state."}, "notes": ["A learned potential took the relaxation's first steps, and DFT finished it. No distortion of lower symmetry was looked for, except any that an order of spins or orbitals brings, so the crystal may be unstable against one.", "The hull is built from a list of measured and predicted phases of these elements, in the same method. Most of those were relaxed by a learned potential and then loosely by DFT, which in a few left the potential's cell as it was.", "In our tests the cohesive energies of 22 transition metals missed by 0.4 eV per atom on average, and a compound carries its elements' errors in proportion.", "The states at the Fermi level are averaged over about 0.1 eV.", "The formation energy is relative to double hcp La, hcp Y (ferromagnetic in r²SCAN, unlike the real metal; the moments lower that metal by about 40 meV per Y atom), fcc Ag and fcc Al.", "Our list of phases has no other structure of this formula, so none was compared."], "structure": {"cell": {"a": 3.623, "c": 7.801}, "sites": [["La", "1a", 0, 0, 0], ["Y", "1a", 0, 0, 0.4961], ["Ag", "1b", 0.5, 0.5, 0.7098], ["Al", "1b", 0.5, 0.5, 0.2625]], "relaxed_in": "r²SCAN", "before_relaxation": {"source": "a calculated one from the Alexandria database", "space_group": "P4mm", "cell": {"a": 3.637, "c": 7.791}, "sites": [["La", "1a", 0, 0, 0], ["Y", "1a", 0, 0, 0.4927], ["Ag", "1b", 0.5, 0.5, 0.7107], ["Al", "1b", 0.5, 0.5, 0.2606]]}}, "values": {"formation_energy_eV_per_atom": -0.368, "energy_above_hull_meV_per_atom": 26, "cohesive_energy_eV_per_atom": 4.0, "band_gap_eV": 0.0, "states_at_fermi_level_per_eV_per_atom": 0.73, "unenhanced_sommerfeld_coefficient_mJ_per_K2_per_mol_of_atoms": 1.73, "density_g_per_cm3": 5.88, "volume_Å3_per_atom": 25.6, "magnetic_order": "none", "dimensions_of_bonding": 3, "is_polar": true, "nearest_neighbours_Å": {"Y–Ag": 3.06, "Y–Al": 3.14, "La–Al": 3.28}, "neighbours": {"La": "4 Al at 3.28 Å, 4 Ag at 3.42 Å and 4 La at 3.62 Å", "Y": "4 Ag at 3.06 Å, 4 Al at 3.14 Å and 4 Y at 3.62 Å", "Ag": "4 Y at 3.06 Å, 4 La at 3.42 Å, 1 Al at 3.49 Å and 4 Ag at 3.62 Å", "Al": "4 Y at 3.14 Å, 4 La at 3.28 Å and 1 Ag at 3.49 Å"}, "shortest_distances_of_other_pairs_Å": {"Al–Al": 3.62, "La–Y": 3.87}, "lowest_mixture_of_other_formulas": [{"formula": "YAg", "space_group": "Pm-3m", "share_of_atoms": 0.5, "formation_energy_eV_per_atom": -0.323, "structure_is_from": "the Materials Project"}, {"formula": "LaAl", "space_group": "Cmcm", "share_of_atoms": 0.5, "formation_energy_eV_per_atom": -0.466, "structure_is_from": "the Materials Project"}], "energy_above_that_mixture_meV_per_atom": 26}, "notes_on_the_results": {"notes": ["No lower state came from starting with parallel or opposed spins."]}, "run_times": {"relaxation_and_ground_state": ["The learned potential PET-MAD, first guess at the structure, which DFT may not use (4 atoms): 17 s on 4 vCPUs (AMD EPYC).", "r²SCAN single point, 17 runs: from 6 s (4 atoms, 294 k-points, light settings) to 44 s (8 atoms, 192 k-points, spin-polarised, light settings) on 4 vCPUs (AMD EPYC), summing to 4.3 min.", "r²SCAN relaxation (4 atoms, 384 k-points, 6 steps): 18 s on 4 vCPUs (AMD EPYC).", "r²SCAN relaxation (4 atoms, 1,944 k-points, 6 steps): 20 s on 16 vCPUs (AMD EPYC).", "r²SCAN single point with band energies (4 atoms, 432 k-points, bands at 205 k-points): 19 s on 4 vCPUs (AMD EPYC).", "Together these used 26 vCPU-minutes."]}}